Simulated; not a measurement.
{"formula": "FeCo2", "space_group": "C2/m", "property": "magnetic moments under pressure", "method": {"name": "r²SCAN, from cells of slightly less and more volume with the shape and atoms relaxed, at 0 K", "program": "dft", "known_error": "In our tests of r²SCAN on three strongly magnetic metals, the net moment's fall with pressure was within 12% of the measured one in two of them, but three times too small in YFe₂, and in 29 crystals whose d ln m/d ln V was 1 or more, another meta-GGA found no magnetic order in half, and typically differed by a factor of two in the rest."}, "notes": ["The remaining notes are on the crystal's structure and ground state.", "r²SCAN puts the magnetic metals Cr, Fe and Co too low in energy beside many of their compounds, so one that has been made can seem unstable, most of all where that element is among its competing phases.", "r²SCAN can give a metal moments that are too large, or that the real one lacks, and can choose the wrong order."], "caution": "The crystal's structure or ground state is in some doubt; see the notes after the results.", "values": {"log_moment_slope_with_log_volume": 0.4, "hydrostatic_bulk_modulus_GPa": 201}, "structure": {"cell": {"a": 8.948, "b": 2.814, "c": 5.656, "beta": 108.7}, "sites": [["Fe", "4i", 0.1644, 0, 0.0857], ["Co", "4i", 0.1685, 0, 0.5846], ["Co", "4i", 0.5018, 0, 0.7496]], "relaxed_in": "r²SCAN", "starting_structure": "a calculated one from the Alexandria database"}, "ground_state": {"method": "r²SCAN", "program": "dft", "energy_above_hull_meV_per_atom": 38, "magnetic_order": "ferromagnetic"}, "notes_on_the_results": {"notes": ["With 2% less and more volume (steps of 0.02 in ln V), and the shape and atoms relaxed, in the same magnetic order, the pressure changes by +4.23 and −3.79 GPa, which is a bulk modulus of 201 GPa. Each 1% of volume changes a by 0.34%, b by 0.34% and c by 0.31%, and the angles too.", "The integral of the spin density's size, which is 2.47 μB per atom, changes by −0.76% when squeezed and by +0.84% when stretched, so d ln m/d ln V is 0.40. The net moment changes by −0.038 and +0.046 μB per formula unit.", "The remaining notes are on the crystal's structure and ground state.", "Another structure of this formula, one from Alexandria in space group P4/mmm, lies 27 meV per atom below the crystal."]}, "run_times": {"this_property": ["r²SCAN relaxation in a fixed cell, 9 runs (6 atoms, 1,470 k-points, spin-polarised): from 27 s to 1.9 min (both of those: 3 steps) on 16 vCPUs (Intel Xeon), summing to 6.5 min."]}}